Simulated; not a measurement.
{"fragment": "SiN(CH3)2", "formula": "SiC2H6N", "face": "hexagonal MoSi₂(10-11)", "about": "Part of a network of reactions for the thermal atomic layer deposition of MoSi2 on itself. The slab was cut from the crystal at rev-vdW-DF2's lattice (a = 4.612, c = 6.600 Å), and is 6.8 Å thick, with its lowest 45% of atoms held and Si outermost. In rev-vdW-DF2 it had the lowest surface energy, by only 0.7%, of 24 endings of 6 low-index faces that aren't polar, each in its smallest cell, at chemical potentials midway between those of the film's equilibria with its two neighbouring solids. In rev-vdW-DF2's tests of this slab with Cl, CO and an adatom, a finer k-mesh than the energies' moved an energy of adsorption by up to 0.02 eV (1.5%), a wider cell (where the site was the same) by 0.02 eV (1.3%), and more held layers by 0.03 eV (2.0%), where the percentages are of those energies' mean size. The solid MoSi2 of a cycle's reactions is the usual form, against which this one's static energy is +0.028 eV an atom in rev-vdW-DF2. The film is taken to be this form of the crystal, though it may grow in another, or be amorphous.", "method": "Plane-wave PAW DFT. rev-vdW-DF2 made the structures and vibrations, from starts that learned potentials proposed, and r²SCAN+rVV10, optB88-vdW and RPBE are single points on those structures. optB88-vdW is close kin to rev-vdW-DF2, so their agreement shows little, and RPBE has no dispersion, so it binds large fragments too weakly. A star marks what is adsorbed. Each fragment is alone in its cell on a clean face, where a film that grows is crowded and rough. Energies are electronic, with no zero-point energy unless they say so. The slab is Mo18Si42, with its lowest 27 atoms held, in a cell of 1.07 nm² by 25 Å, with a dipole correction. Its k-mesh is 2×2 shifted for structures and 3×3 for energies, which are extrapolated from a Gaussian smearing of 0.2 eV. Each energy had a search for lower electronic states. rev-vdW-DF2's also tested for a magnet, and the other methods have spin only where it found one. Free molecules and solids were relaxed in rev-vdW-DF2 too, in cells and meshes of their own, and each method has one cutoff for them and the slab. Atoms count as bonded within 1.22 times the sum of their covalent radii plus 0.1 Å, and hollows of different stacking aren't told apart. Wavenumbers are with the slab held still, so by the reduced mass the stretch of a bond to one of its atoms is too low, by up to about half where that atom is much the lighter.", "search": "The learned potential PET-MAD relaxed 112 starts, which were made by docking it at random sites. It then tried 64 changes to the lowest. Another learned potential relaxed 144 more starts. DFT relaxed 4 of the proposed structures.", "known_errors": ["Against 9 binding energies of H, O and small molecules on Ru, Rh and Ir, derived from measurements, the mean absolute error was 0.33 eV (29% of the mean size) in rev-vdW-DF2, 0.49 (43%) in r²SCAN+rVV10, 0.33 (29%) in optB88-vdW and 0.29 (25%) in RPBE. In rev-vdW-DF2, all of them were too strong. RPBE's error is mostly that of NH₃ and two alkanes, which it binds too weakly or not at all. In rev-vdW-DF2, 7 differences between them of over 0.2 eV (0.61 on average) were 25% off, and 100% had the right sign. So rev-vdW-DF2 missed our pass mark (0.2 eV and 25%, with differences under 50% off and 85% right in sign). Trends between faces are barely tested. No measured case had a halogen, a precursor or a large ligand, or was on Mo or a compound.", "A random 75 early fragments were searched again, about three times as hard and from another seed. In rev-vdW-DF2 that found a state over 0.1 eV lower (3% of a mean formation energy) in 6 of them, by at most 0.8 eV. The larger ones among them had had about 50 to 65 starts on PET-MAD, where later ones have 112."], "first_starts_that_became_something_else_on_PET-MAD": {"N(CH3)2* + Si*": 5}, "formation_energy_eV": {"reaction": "2 CH4(g) + NH3(g) + SiH4(g) → SiN(CH3)2* + 4.5 H2(g)", "rev-vdW-DF2": 0.17, "r²SCAN+rVV10": 0.34, "optB88-vdW": 0.28, "RPBE": 1.34, "range": "1.17 eV, 220% of their mean size (0.17 eV without RPBE)", "signs": "agree"}, "in_rev-vdW-DF2": {"bonded": "Si to 2 Mo and 3 Si", "bonds_to_the_slab_Å": {"Si10–Mo(s)": [2.48, 2.53], "Si10–Si(s)": [2.62, 2.68, 2.75]}, "own_bonds_Å": {"C1–N5": 1.46, "N5–C6": 1.46, "N5–Si10": 1.71}, "bader_charge_e": 0.13, "bader_charges_e": {"C1": 0.34, "N5": -1.45, "C6": 0.34, "Si10": 0.82}, "work_function_eV": {"clean": 5.07, "with_it": 4.27}, "d_band_centre_of_the_bonded_atoms_when_clean_eV": -0.19, "largest_move_of_a_slab_atom_Å": 0.2, "wavenumbers_cm-1": "59 77 89 131 169 186 201 203 283 340 384 681 977 1047 1073 1120 1156 1271 1395 1415 1419 1429 1439 1463 2894 2898 2941 2948 3006 3010", "poses_and_their_eV_above_it_on_the_structures_mesh": [["Si to 2 Mo and 3 Si", 0.0], ["Si to 2 Mo and 2 Si", 0.27], ["Si to 1 Mo and 4 Si", 0.42]], "structure_Å": "C1 0.00 0.00 2.76; H2 0.26 -0.76 2.00; H3 -0.78 -0.42 3.41; H4 0.90 0.20 3.37; N5 -0.47 1.22 2.12; C6 -0.85 2.28 3.04; H7 -1.22 3.16 2.49; H8 -1.65 1.93 3.73; H9 0.02 2.59 3.65; Si10 -0.70 1.39 0.43; Mo(s) 0.41 0.43 -1.63; Mo(s) -0.96 3.26 -1.17; Si(s) -1.71 -0.86 -0.62; Si(s) 1.50 2.69 -0.56; Si(s) -3.23 1.91 0.00"}, "run_times": ["a search for a fragment's poses with the learned potential PET-MAD (70 atoms): 837 s on 16 vCPUs (Intel Xeon).", "relaxations with a learned potential, and not DFT (70 atoms): 24 s on one shared H100.", "rev-vdW-DF2 relaxation of a slab, 5 runs (60 to 70 atoms): 35 to 489 s each on 16 vCPUs (AMD EPYC, Intel Xeon).", "rev-vdW-DF2 single point on a slab, with a search for lower electronic states, 3 runs (60 to 70 atoms): 21 to 217 s each on 16 vCPUs (AMD EPYC, Intel Xeon).", "r²SCAN+rVV10 single point on a slab, with a search for lower electronic states, 2 runs (60 to 70 atoms): 94 to 154 s each on 16 vCPUs (Intel Xeon).", "optB88-vdW single point on a slab, with a search for lower electronic states, 2 runs (60 to 70 atoms): 38 to 47 s each on 16 vCPUs (AMD EPYC, Intel Xeon).", "RPBE single point on a slab, with a search for lower electronic states, 2 runs (60 to 70 atoms): 25 to 33 s each on 16 vCPUs (AMD EPYC, Intel Xeon).", "rev-vdW-DF2 force constants of an adsorbate by finite differences in the DFT code, 2 runs (70 atoms): 420 to 561 s each on 16 vCPUs (Intel Xeon)."]}